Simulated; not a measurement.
{"formula": "CaMnC", "space_group": "P4/nmm", "property": "optical response and colour of a metal", "method": {"name": "r²SCAN+rVV10", "program": "dft", "known_error": "In our tests on 21 metals, its reflectance near 633 nm missed the measured one by 4 percentage points in the median, but by 19 to 28 in copper, TiN and AuAl₂, and in an earlier test by 38 in VN."}, "notes": ["The spectrum is that of independent particles, without local fields or spin–orbit coupling. The free electrons' damping isn't calculated, but taken as 0.1 eV. The transitions between bands are smeared by 0.1 eV, and their lifetimes, which would smooth peaks and dips, are left out.", "A reflectance is a flat surface's at normal incidence, and the colour is that of its mirror reflection in daylight. They and ε are means over polarisations. The film is free-standing and has that mean ε, and the sunlight is AM1.5G. The sphere is far smaller than the wavelength, and a value for a range is a mean over photon energy. The dip is the lowest clear local minimum from 390 to 750 nm, and its place is only rough.", "These are the figures of the magnetic order that is given, and can change much with that order. The plasma energy and colour can be far off if the moments are false. Local fields would change ε most for light polarised perpendicular to its layers.", "The lowest plasmon is taken as the first energy at which ε₁ rises through zero with an ε₂ under 2, or under 5 if that zero is sharp. The strongest peak of energy loss can lie far higher. Over 8 eV ε₁ often grazes zero, so the plasmon can be many eV wide, and another zero could have counted. Its energy hasn't been tested against measurement.", "The remaining notes are on the crystal's structure and ground state.", "r²SCAN+rVV10 can give a metal moments that are too large, or that the real one lacks, and can choose the wrong order."], "structure": {"origin_choice": 2, "cell": {"a": 3.407, "c": 8.379}, "sites": [["Ca", "2c", 0.25, 0.25, 0.3012], ["Mn", "2a", 0.75, 0.25, 0], ["C", "2c", 0.25, 0.25, 0.874]], "relaxed_in": "r²SCAN+rVV10", "starting_structure": "a calculated one from the Open Quantum Materials Database"}, "values": {"unscreened_plasma_energy_of_free_electrons_eV": 2.28, "least_unscreened_plasma_energy_over_polarisations_eV": 0.7, "polarisation_of_plasmon_and_onset": "across c", "lowest_plasmon_eV": 11.37, "interband_onset_eV": null, "reflectance_percent": {"450 nm": 28, "550 nm": 41, "633 nm": 52, "650 nm": 54}, "permittivity_at_633_nm": {"ε1": -3.9, "ε2": 10}, "dip_in_reflectance": {"wavelength_nm": 400, "reflectance_percent": 23}, "interband_ε2": {"0.5 eV": 73, "0.75 eV": 31, "1 eV": 24, "1.25 eV": 18, "1.5 eV": 16, "2 eV": 9.5, "3 eV": 5.2, "5 eV": 6.4}, "plasmonic_quality_−ε1/ε2_at_633_nm": 0.37, "colour_CIELAB": {"L*": 71, "a*": 3, "b*": 17, "C*": 17}, "sunlight_absorbed_by_an_opaque_piece_percent": 52, "daylight_through_a_10_nm_film_percent": 48, "width_of_hyperbolic_range_eV": 0.0, "absorption_of_a_small_sphere_in_water_um2_per_um3": {"400 to 700 nm": 27, "700 to 1350 nm": 8.4}, "mean_interband_ε2_from_800_to_2500_nm": 28}, "ground_state": {"method": "r²SCAN+rVV10", "program": "dft", "energy_above_hull_meV_per_atom": 44, "magnetic_order": "antiferromagnetic"}, "notes_on_the_results": {"notes": ["The free electrons' plasma energy is 2.28 eV (2.8 across c and 0.7 along c). The plasmon is given for light polarised across c, where the crystal conducts best. That polarisation's ε₁ first rises through zero at 0.30 eV, but with an ε₂ of 56 that is too damped to count as a plasmon. The lowest zero that is sharp, or has little loss, is the plasmon at 11.37 eV. By axis, the lowest plasmons are: none under 8 eV (a zero at 0.30 eV is too damped) across c and 2.64 eV (a zero at 1.32 eV is too damped) along c.", "Up to 8 eV, the mean ε₂ of the transitions between bands has local peaks of 74 at 0.5 eV, 7.2 at 3.6 eV and 7.4 at 4.8 eV. For light polarised across c, the ε₂ of the transitions between bands is already over 1 at 0.3 eV, the lowest energy that is looked at, so no onset is given. A clear window, in which it stays under 1 just above the plasmon, is looked for only where the plasmon lies under 5 eV.", "At 633 nm, depending on the polarisation, it reflects 54% across c and 48% along c, a contrast of 7 points by the unrounded values.", "Between 0.5 and 5 eV, a small sphere of it in water absorbs with its most prominent peak at 2.52 eV, where its cross-section for each volume is 36 μm² per μm³ and ε is −0.95 + 4.6i for the polarisation that absorbs most. By 5 eV that cross-section has risen further, to 51. The sphere's plasmon needs ε₁ near −3.5 and a small ε₂.", "From 4.79 eV to 6.77 eV, ε₁ is negative for one polarisation and positive for another, and that is the widest of several such stretches. But to count as hyperbolic it has to be larger in size than ε₂ in both, and no such range is 0.05 eV wide. Within that stretch it comes nearest at 5.28 eV, where ε is −1.7 + 5.6i across c and 6.1 + 5.5i along c."]}, "run_times": {"this_property": ["r²SCAN+rVV10 single point with independent-particle optics (12 atoms, 484 k-points, 242-point k-mesh for the optics, 159 bands, k·p interpolation between the k-points, spin-polarised): 69 s on 16 vCPUs (AMD EPYC)."]}}